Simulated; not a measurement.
{"material": "amorphous Ta₆₆Ge₂₉Nb₅ oxide", "family": "optical oxide films and glasses", "design": {"base": "Ta", "second": "Nb", "second_percent": 5, "third": "Ge", "third_percent": 29, "fourth": null, "fourth_percent": 0}, "nominal_atomic_percent": {"Ge": 8.64, "Nb": 1.49, "O": 70.19, "Ta": 19.67}, "method": "One cell of this glass, which learned potentials quenched from the melt and DFT then relaxed. One cell's values scatter about the glass's. Springs kept the hot anions from pairing. So fast a quench leaves more disorder than a real glass has, and the composition may really crystallise or unmix. VASP then calculated the cells in r²SCAN+rVV10 at one k-point, without spin. A cell counts as relaxed if no force is over 0.15 eV/Å. A learned potential proposes how the ions follow a strain or a field, and directions in which it slides are pinned. That can leave one cell's modulus a fifth too high. The moduli are Voigt's averages, an upper bound. Neighbours are counted within 1.32 times the cation's usual distance to its three nearest anions, and their means are over the cations. The mean bond length averages each kind of bond's median. The formation energy is from the elements' crystals and molecules, whose runs had their own cutoff and k-meshes, with no correction. The electrons' responses are plain r²SCAN's. The spectrum is of independent electrons on a finer mesh, with the empty bands raised by HSE06's shift. Tauc's line is fitted where α is 30,000 to 200,000 per cm, and no gap is given where it ends well below the cells' lowest transitions. The index is at 633 nm, from ε∞ in a finite field, with that spectrum's dispersion.", "check_against_measurements": {"summary": "Against measurements on dense films and bulk glasses of oxides and oxynitrides, this method's mean error, and its root-mean-square error in a change, were: density 1% low and 5% (45 cases); Young's modulus 18% low and 21% (29 cases); index 1% high and 3% (34 cases); dielectric constant κ 3% low and 37% (76 cases); Tauc gap 13% low and 23% (31 cases, and 1 with no value). Over amorphous materials of all sorts, they were 1% high and 2% for 50 bond lengths, and 1% high and 13% for 53 coordination numbers. No formation energy or thermal conductivity was compared.", "properties": {"density": {"bar": "met", "least_change_taken_as_resolved": "12%"}, "Young's modulus": {"bar": "missed, with an error in a change of 21% (23% among films), against a bar of 11% and 64% for predicting no change", "least_change_taken_as_resolved": "26%"}, "refractive index": {"bar": "missed, with an error in a change of 4.1% among films, against a bar of 3.5% and 19% for predicting no change", "least_change_taken_as_resolved": "7%"}, "dielectric constant κ": {"bar": "missed, with an error in a change of 37% (45% among films), against a bar of 15% and 90% for predicting no change", "least_change_taken_as_resolved": "57%"}, "Tauc gap": {"bar": "missed, with an error in a change of 23%, against a bar of 9% and 39% for predicting no change", "least_change_taken_as_resolved": "26%"}, "mean bond length": {"bar": "missed, with an error in a change of 2.7% among films, against a bar of 2% and 22% for predicting no change", "least_change_taken_as_resolved": "4%"}, "mean coordination number": {"bar": "missed, with an error in a change of 13% (15% among films), against a bar of 10% and 69% for predicting no change", "least_change_taken_as_resolved": "17%"}}}, "atoms_in_the_cell": {"Ge": 8, "Nb": 2, "O": 71, "Ta": 20}, "density_g_per_cm3": 6.091, "youngs_modulus_gpa": 79.747, "mean_coordination": 5.033, "mean_bond_length_angstrom": 1.899, "formation_energy_ev_per_atom": -2.697, "bulk_modulus_gpa": 60.805, "shear_modulus_gpa": 31.117, "failures": [], "structure_from_the_learned_potential": {"cubic_cell_side_angstrom": 11.45, "positions_angstrom": {"Ge": [[1.449, 7.968, 5.995], [6.903, 4.716, 8.956], [3.351, 10.095, 9.466], [4.685, 3.685, 10.898], [7.591, 8.59, 0.24], [1.696, 2.474, 1.629], [5.769, 5.429, 6.303], [10.179, 11.052, 6.777]], "Nb": [[3.309, 5.591, 1.978], [9.614, 3.65, 0.282]], "O": [[0.028, 3.658, 11.18], [3.963, 2.882, 9.528], [9.841, 8.881, 3.845], [3.169, 0.24, 8.88], [0.098, 1.846, 2.089], [2.532, 5.716, 3.686], [5.952, 8.093, 0.142], [8.906, 6.813, 5.734], [10.697, 9.256, 0.035], [10.425, 5.456, 8.096], [10.6, 11.371, 5.127], [9.699, 1.006, 7.681], [0.726, 5.206, 5.783], [3.629, 4.829, 0.17], [4.935, 1.666, 7.204], [7.525, 1.172, 10.588], [5.188, 2.531, 0.652], [1.552, 4.222, 1.765], [8.883, 9.844, 6.551], [4.297, 8.524, 4.753], [4.038, 10.009, 11.068], [8.483, 8.36, 1.723], [2.701, 9.41, 1.826], [7.911, 6.053, 8.524], [5.592, 7.14, 6.693], [7.653, 10.314, 0.098], [4.28, 7.194, 1.915], [8.654, 2.303, 1.13], [7.76, 3.209, 8.498], [5.559, 4.667, 7.852], [4.322, 8.952, 8.566], [4.469, 4.972, 5.284], [3.142, 1.884, 2.419], [6.991, 3.173, 3.254], [8.808, 4.836, 10.598], [2.774, 6.812, 6.337], [1.452, 8.549, 4.31], [9.481, 2.033, 3.922], [1.235, 2.193, 8.646], [4.606, 4.278, 2.592], [0.134, 10.262, 2.517], [2.601, 1.129, 6.319], [6.401, 0.838, 2.029], [1.837, 1.814, 0.003], [6.979, 8.719, 4.472], [10.153, 4.727, 1.693], [11.096, 7.2, 1.987], [7.146, 4.753, 5.494], [7.208, 0.231, 8.046], [3.572, 10.904, 4.018], [11.413, 0.044, 10.258], [7.462, 1.982, 5.973], [10.482, 8.094, 9.02], [6.584, 11.377, 4.699], [2.173, 3.167, 4.537], [1.77, 9.261, 9.731], [9.662, 4.22, 5.432], [2.848, 3.709, 7.066], [11.025, 6.212, 10.804], [2.39, 9.232, 6.753], [8.437, 7.671, 10.532], [11.244, 7.596, 6.255], [5.474, 9.811, 2.317], [1.924, 6.596, 0.954], [9.31, 11.316, 2.145], [4.749, 1.849, 4.331], [11.319, 10.309, 7.857], [9.879, 2.184, 10.098], [6.181, 4.528, 10.512], [5.193, 10.232, 6.368], [1.287, 0.451, 3.861]], "Ta": [[10.321, 8.858, 1.853], [2.883, 1.42, 4.529], [5.449, 9.928, 4.242], [5.299, 2.542, 2.571], [11.426, 9.635, 9.654], [10.465, 5.713, 6.286], [10.629, 0.7, 3.342], [4.48, 8.886, 1.071], [3.163, 2.076, 8.013], [0.329, 5.663, 0.951], [9.529, 6.499, 9.56], [1.905, 10.041, 3.342], [4.216, 8.463, 6.717], [2.593, 4.809, 5.456], [6.209, 0.56, 6.517], [8.109, 3.245, 4.795], [0.407, 1.877, 10.22], [8.68, 8.558, 5.189], [7.84, 0.548, 0.981], [8.362, 1.557, 8.966]]}}, "structure_relaxed_by_dft": {"cubic_cell_side_angstrom": 11.461, "positions_angstrom": {"Ge": [[1.448, 7.966, 6.007], [6.918, 4.725, 8.986], [3.363, 10.117, 9.477], [4.685, 3.676, 10.912], [7.597, 8.607, 0.23], [1.702, 2.467, 1.634], [5.775, 5.426, 6.322], [10.2, 11.061, 6.79]], "Nb": [[3.313, 5.597, 1.977], [9.6, 3.663, 0.255]], "O": [[0.034, 3.68, 11.213], [3.964, 2.878, 9.541], [9.852, 8.88, 3.843], [3.162, 0.25, 8.886], [0.102, 1.838, 2.094], [2.538, 5.731, 3.687], [5.957, 8.104, 0.139], [8.902, 6.816, 5.767], [10.722, 9.259, 0.042], [10.435, 5.456, 8.103], [10.632, 11.37, 5.135], [9.727, 1.006, 7.702], [0.729, 5.236, 5.777], [3.614, 4.811, 0.173], [4.94, 1.681, 7.215], [7.551, 1.183, 10.6], [5.197, 2.519, 0.656], [1.551, 4.215, 1.795], [8.887, 9.87, 6.549], [4.305, 8.531, 4.765], [4.054, 10.044, 11.08], [8.501, 8.359, 1.706], [2.702, 9.416, 1.827], [7.912, 6.072, 8.523], [5.59, 7.144, 6.701], [7.665, 10.335, 0.097], [4.292, 7.191, 1.909], [8.676, 2.301, 1.129], [7.766, 3.221, 8.497], [5.565, 4.677, 7.879], [4.339, 8.975, 8.58], [4.479, 4.958, 5.295], [3.157, 1.876, 2.424], [6.993, 3.18, 3.255], [8.785, 4.848, 10.58], [2.778, 6.807, 6.346], [1.466, 8.566, 4.328], [9.485, 2.016, 3.929], [1.241, 2.216, 8.659], [4.609, 4.282, 2.592], [0.131, 10.274, 2.529], [2.591, 1.128, 6.332], [6.405, 0.837, 2.056], [1.84, 1.822, 0.002], [6.992, 8.734, 4.472], [10.139, 4.732, 1.682], [11.117, 7.191, 1.989], [7.155, 4.752, 5.51], [7.212, 0.242, 8.05], [3.576, 10.92, 4.022], [11.406, 0.052, 10.255], [7.476, 1.99, 5.974], [10.508, 8.103, 9.022], [6.599, 11.381, 4.7], [2.17, 3.17, 4.54], [1.791, 9.271, 9.759], [9.679, 4.227, 5.414], [2.85, 3.714, 7.063], [11.008, 6.211, 10.82], [2.392, 9.229, 6.777], [8.447, 7.695, 10.527], [11.237, 7.618, 6.259], [5.471, 9.818, 2.312], [1.918, 6.582, 0.933], [9.319, 11.318, 2.153], [4.761, 1.847, 4.356], [11.341, 10.308, 7.865], [9.891, 2.228, 10.102], [6.182, 4.523, 10.54], [5.193, 10.249, 6.366], [1.293, 0.456, 3.86]], "Ta": [[10.338, 8.852, 1.862], [2.891, 1.423, 4.54], [5.457, 9.939, 4.241], [5.299, 2.54, 2.578], [11.452, 9.644, 9.677], [10.467, 5.722, 6.288], [10.647, 0.687, 3.346], [4.475, 8.89, 1.063], [3.163, 2.079, 8.013], [0.321, 5.636, 0.946], [9.54, 6.521, 9.552], [1.91, 10.055, 3.347], [4.222, 8.478, 6.727], [2.594, 4.82, 5.457], [6.215, 0.571, 6.515], [8.122, 3.254, 4.791], [0.4, 1.89, 10.228], [8.693, 8.564, 5.197], [7.846, 0.553, 0.998], [8.364, 1.563, 8.97]]}}, "run_times": ["melt and quench on the learned potential PET-MAD-S 1.6 (with VASP's single points, to correct its pressure), 6 runs (97 to 101 atoms): 6,169 to 7,668 s each on 4 vCPUs (AMD EPYC).", "r²SCAN+rVV10 relaxation in VASP, 6 runs (97 to 101 atoms): 475 to 3,402 s each on 16 vCPUs (AMD EPYC).", "r²SCAN response to a field in VASP, 4 runs (97 to 101 atoms): 1,299 to 3,946 s each on 16 vCPUs (AMD EPYC, Intel Xeon).", "r²SCAN+rVV10 force constants in VASP, 4 runs (97 to 101 atoms): 930 to 1,409 s each on 16 vCPUs (AMD EPYC, Intel Xeon).", "r²SCAN+rVV10 elastic constants in VASP, 6 runs (97 to 101 atoms): 1,668 to 3,182 s each on 16 vCPUs (AMD EPYC, Intel Xeon).", "HSE06 levels in VASP, 4 runs (97 to 101 atoms): 315 to 397 s each on 16 vCPUs (AMD EPYC).", "r²SCAN optical spectrum in VASP, 4 runs (97 to 101 atoms): 677 to 929 s each on 16 vCPUs (AMD EPYC, Intel Xeon)."]}